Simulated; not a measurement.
{"formula": "Nb3Si2", "space_group": "P4/mbm", "property": "plasma frequency and Fermi velocity", "method": {"name": "r²SCAN", "program": "The DFT code and BoltzTraP2 26.3.1", "known_error": "In our tests on 28 metals, its plasma frequencies missed the measured ones by 13% in the median and were mostly too high, most of all in the magnets Fe and FeSn, at 1.7 and 2.6 times the measured."}, "notes": ["BoltzTraP2 interpolated the bands from 140 irreducible k-points. The sums over the Fermi surface are at 300 K, without spin–orbit coupling. The plasma frequency is Drude's, unscreened. All electrons are taken to have one mean free path λ, which isn't calculated. Correlations that make electrons heavier are left out."], "values": {"plasma_frequency_eV": 4.01, "rms_fermi_velocity_1e5_m_per_s": 3.78, "resistivity_times_mean_free_path_1e-16_ohm_m2": 13.1, "lowest_plasma_frequency_eV": 3.02, "highest_plasma_frequency_eV": 4.42, "resistivity_times_mean_free_path_along_best_axis_1e-16_ohm_m2": 11.5, "resistivity_times_mean_free_path_along_worst_axis_1e-16_ohm_m2": 17.9}, "structure": {"cell": {"a": 6.732, "c": 3.503}, "sites": [["Nb", "2a", 0, 0, 0], ["Nb", "4h", 0.1718, 0.6718, 0.5], ["Si", "4g", 0.3729, 0.8729, 0]], "relaxed_in": "r²SCAN", "starting_structure": "a calculated one from the Materials Project"}, "ground_state": {"method": "r²SCAN", "program": "dft", "energy_above_hull_meV_per_atom": 16, "magnetic_order": "none"}, "notes_on_the_results": {"notes": ["The plasma frequency is 4.42 eV in the ab plane and 3.02 along c, with a root mean square of 4.01.", "The resistivity times λ is 11.5 × 10⁻¹⁶ Ω m² in the ab plane and 17.9 along c, with a harmonic mean of 13.1."]}, "run_times": {"this_property": ["r²SCAN single point with band energies (10 atoms, 256 k-points, bands at 60 k-points): 22 s on 4 vCPUs (AMD EPYC).", "r²SCAN single point with band energies, 2 runs (10 atoms, 256 k-points): 10 s (bands at 320 k-points) and 11 s (bands at 140 k-points) on 16 vCPUs.", "BoltzTraP2, band interpolation and Boltzmann transport, 2 runs (10 atoms, 6 bands): 4 s (60 irreducible k-points) and 4 s (140 irreducible k-points) on 4 vCPUs (AMD EPYC).", "Together these used 7.6 vCPU-minutes."]}}